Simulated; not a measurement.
{"formula": "Ca3NS", "space_group": "C2/c", "property": "refractive index and optical absorption", "method": {"name": "r²SCAN by independent particles, moved to HSE06's gap, without excitons, local fields, phonons or spin–orbit coupling", "program": "dft", "known_error": "We have no test on magnets, and in our tests on 54 other crystals with direct gaps over 1.2 eV, it missed the refractive index measured below the gap by 3% on average."}, "notes": ["In a magnet one shift for all transitions is crude, and those within an ion's own shell, which colour many such crystals, are missing.", "The onsets share the error of HSE06's gap. We have no test on such magnets, and in our tests on 44 magnetic insulators of 3d metals HSE06 missed the measured gap by 0.7 eV on average.", "Coordinates of k are in the reciprocal axes of the conventional cell.", "The remaining notes are on the crystal's structure and ground state.", "r²SCAN can choose the wrong magnetic order, or give one to a crystal that really has none."], "caution": "Some of these results are doubtful; see the notes after them.", "values": {"refractive_index_at_long_wavelengths": 2.59, "electronic_permittivity": 6.72, "refractive_index_at_589_nm": 2.48, "refractive_index_at_589_nm_by_polarisation": {"at 42° from a": 2.12, "at 34° from c": 2.62, "along b": 2.67}, "birefringence_at_long_wavelengths": 0.163, "birefringence_at_589_nm": 0.551, "abbe_number": null, "onset_of_direct_absorption_at_1_per_μm_eV": 1.08, "onset_above_band_gap_eV": 0.41, "onset_of_direct_absorption_at_10_per_μm_eV": 1.13, "direct_absorption_at_589_nm_per_μm": 11, "efficiency_of_an_ideal_solar_cell_0.5_μm_thick_by_direct_absorption_percent": 16.0}, "structure": {"cell": {"a": 12.832, "b": 11.169, "c": 6.576, "beta": 98.31}, "sites": [["Ca", "8f", 0.136, 0.0714, 0.137], ["Ca", "8f", 0.1422, 0.2465, 0.5954], ["Ca", "8f", 0.1477, 0.4382, 0.1748], ["N", "8f", 0.2496, 0.4182, 0.5094], ["S", "4e", 0, 0.2634, 0.25], ["S", "4e", 0, 0.9023, 0.25]], "relaxed_in": "r²SCAN", "starting_structure": "a calculated one from the Alexandria database"}, "ground_state": {"method": "r²SCAN", "program": "dft", "energy_above_hull_meV_per_atom": 81, "magnetic_order": "ferromagnetic", "kind_of_order_is_decided_in_this_method": false}, "notes_on_the_results": {"notes": ["Every transition is moved up by 0.26 eV, which makes the least direct gap 1.08 eV, as in HSE06. The band gap in HSE06 is 0.68 eV, and without a phonon or the flip of a spin nothing is absorbed between the two.", "The transition across r²SCAN's least direct gap, at the zone-boundary point k = (0.5, 0.5, 0), is weak: its Kane energy 2|p|²/m is 0.53 eV, as a mean over polarisations. The first transition at that point whose mean Kane energy is 1 eV or more lies 2.94 eV higher. But absorption is strong just above that gap, so the transition across the least direct gap doesn't describe the edge.", "The polarisations' onsets lie close together: their spread, from where one reaches 1 per μm to where all do, is 0.03 eV.", "Up to 8 eV, the mean ε₂, smoothed by 0.1 eV, has 5 peaks, of which the lowest in energy and the most prominent are 4.9 at 1.2 eV, 3.2 at 1.8 eV, 3.5 at 2.9 eV and 5.1 at 4.0 eV.", "Light of 589 nm lies above the direct gap, so the index there is the real part of a complex one, which we haven't tested and which can change fast with the wavelength. The mean index rises by 0.0847 from 656 to 486 nm, for an Abbe number of 17.4, which doesn't count, since the crystal absorbs at or near those wavelengths.", "Sunlight (AM1.5G) offers 61.1 mA/cm² above the band gap of 0.68 eV, of which a film 500 nm thick on a mirror, with no reflection at its front, absorbs 44.2 by direct transitions. With only the radiative loss of a perfect absorber with that gap, a film's efficiency would be 16.0%.", "The remaining notes are on the crystal's structure and ground state.", "The magnetic order is undecided, since a rougher run with opposed spins, which are slight within the atomic spheres, ended near or below parallel spins and wasn't followed up.", "In r²SCAN, a gap as narrow as this crystal's is often half the real one, or less."]}, "run_times": {"this_property": ["HSE06 single point with band energies (20 atoms, 16 k-points, bands at 1 k-point, spin-polarised): 52 s on 16 vCPUs (AMD EPYC).", "r²SCAN single point with independent-particle optics (20 atoms, 90 k-points, 230 bands, k·p interpolation between the k-points, spin-polarised): 2.1 min on 16 vCPUs (AMD EPYC).", "r²SCAN single point with independent-particle optics (20 atoms, 90 k-points, 1 k-point for the optics, 90 empty bands, spin-polarised): 87 s on 16 vCPUs (AMD EPYC).", "Together these used 71 vCPU-minutes."]}}